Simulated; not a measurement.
{"formula": "CrRu3P2", "space_group": "Pmc2_1", "property": "Bader charges", "method": {"name": "r²SCAN, with Bader's analysis of the density", "program": "our DFT code", "known_error": "In our tests on over 100 crystals, our DFT code's and VASP's mean charges of an element differed by 0.01 e in the median, and by about 0.3 e at most, in perchlorates, where our DFT code's match a calculation with all the electrons."}, "notes": ["Sites are numbered by element in the order of the structure's list, and are given only where an element's atoms differ by 0.05 e or more.", "A Bader charge is not an oxidation state: in a salt it's usually smaller, and in an alloy it also counts how the atoms share the space.", "Our own script averages the atoms' charges, and gives any maximum of the density on a bond between two like atoms of a non-metal or metalloid to those atoms.", "Electrons between the atoms, as in an electride, count as an atom's unless the density has a maximum there.", "The remaining notes are on the crystal's structure and ground state.", "r²SCAN puts the magnetic metals Cr, Fe and Co too low in energy beside many of their compounds, so one that has been made can seem unstable, most of all where that element is among its competing phases.", "r²SCAN can give a metal moments that are too large, or that the real one lacks, and can choose the wrong order."], "values": {"mean_charges_e": {"Cr": 1.03, "Ru": -0.07, "P": -0.41}, "charges_of_unlike_sites_e": {"Ru1": -0.12, "Ru2": -0.21, "Ru3": 0.12, "P1": -0.33, "P2": -0.49}, "mean_basin_volumes_Å3": {"Cr": 10.2, "Ru": 14.4, "P": 12.9}}, "structure": {"cell": {"a": 3.787, "b": 6.828, "c": 6.117}, "sites": [["Cr", "2a", 0, 0.0828, 0], ["Ru", "2a", 0, 0.3178, 0.3862], ["Ru", "2b", 0.5, 0.1855, 0.6808], ["Ru", "2b", 0.5, 0.4066, 0.0608], ["P", "2a", 0, 0.373, 0.7596], ["P", "2b", 0.5, 0.1338, 0.2955]], "relaxed_in": "r²SCAN", "starting_structure": "a calculated one from the Alexandria database"}, "ground_state": {"method": "r²SCAN", "program": "our DFT code", "energy_above_hull_meV_per_atom": 23, "magnetic_order": "antiferromagnetic"}, "run_times": {"this_property": ["Our DFT code, r²SCAN single point with Bader charges (12 atoms, 540 k-points, spin-polarised): 1.8 min on 16 vCPUs (AMD EPYC)."]}}